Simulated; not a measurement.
{"formula": "CsHgPuS3", "space_group": "Cmcm", "property": "orbital make-up of the electronic states", "method": {"name": "r²SCAN+rVV10, with Löwdin's projections of the states", "program": "our DFT code", "known_error": "In our tests on 61 crystals, our DFT code and VASP agreed within 0.05 eV on a centre and 1 point on a share nine times in ten, but another choice of orbitals often changes a share by 10 to 60% of itself, and typically moves a centre by 0.1 eV, or by 0.3 for an early metal's d and 0.7 for a metal's p."}, "notes": ["Our DFT code projects the states on free atoms' orbitals, made orthogonal by Löwdin's method, and our own script averages over energy, so counts and shares are approximate.", "A shell's centre is the mean energy of the middle 80% of its filled states, over all its element's atoms, and its marks are the means around their 10% and 90% points. Its count includes its share of the bonds, so a formally empty shell has one too.", "Energies are from the valence-band top, and states are counted down to −12 eV, or −17 for Cs 5p, Hg 5d, Pu 6d and S 3p. A shell may have gaps between its marks, so its centre is a mean and needn't be a level. Weight in a distant band can pull a mark far out, and the centre too.", "In reality the 5f states of Pu are much changed by spin–orbit coupling and by correlation, which are left out, so their figures are only a rough guide.", "The shares of the highest filled and the lowest empty state are means over any states that are degenerate with them. Those within 0.3 eV can differ, since a flatter band nearby can outweigh that state.", "The rest of the states lies in shells that aren't named, such as most elements' outer s, or in no orbital, as between the atoms. Most metals' empty p shells aren't projected on, so their neighbours' counts and shares take in part of that weight.", "The empty d shell of Cs isn't projected on, so the other atoms' shares take in part of that weight.", "The d shell of Pu is wide enough to take in part of the neighbours' states, so its weight in the filled states can be too high.", "These states are calculated without spin–orbit coupling, which would split Cs 5p and Hg 5d.", "The remaining notes are on the crystal's structure and ground state.", "A partly filled 5f shell has several states in r²SCAN, and a calculation can end in one that is up to 0.1 eV per atom above the lowest, with another gap and another ranking of the magnetic orders.", "r²SCAN puts the filled 5f levels of plutonium too high and the empty ones too low, so the real gap may be much wider than r²SCAN's.", "r²SCAN+rVV10 can choose the wrong magnetic order, or give one to a crystal that really has none."], "caution": "The crystal's structure or ground state is in some doubt; see the notes after the results.", "structure": {"cell": {"a": 4.195, "b": 15.277, "c": 10.82}, "sites": [["Cs", "4c", 0, 0.2627, 0.25], ["Hg", "4c", 0, 0.5524, 0.25], ["Pu", "4a", 0, 0, 0], ["S", "4c", 0, 0.9441, 0.25], ["S", "8f", 0, 0.3795, 0.5432]], "relaxed_in": "r²SCAN+rVV10", "starting_structure": "a calculated one from the Alexandria database"}, "values": {"filled_shells": {"Cs 5p": {"electrons_per_atom": 6.0, "centre_eV": -9.05, "lower_mark_eV": -9.3, "upper_mark_eV": -8.6}, "Hg 5d": {"electrons_per_atom": 9.9, "centre_eV": -7.81, "lower_mark_eV": -8.1, "upper_mark_eV": -6.6}, "Pu 6d": {"electrons_per_atom": 2.1, "centre_eV": null, "lower_mark_eV": null, "upper_mark_eV": -2.5}, "Pu 5f": {"electrons_per_atom": 5.4, "centre_eV": -0.73, "lower_mark_eV": -2.2, "upper_mark_eV": -0.1}, "S 3p": {"electrons_per_atom": 4.8, "centre_eV": -2.97, "lower_mark_eV": -5.4, "upper_mark_eV": -1.9}}, "shares_within_0.3_eV_of_the_valence_band_top_percent": {"Pu 5f": 94, "S 3p": 5, "the rest": 1}, "shares_within_0.3_eV_of_the_conduction_band_bottom_percent": {"Pu 5f": 87, "S 3p": 7, "Pu 6d": 3, "the rest": 3}, "shares_of_the_highest_filled_state_percent": {"Pu 5f": 69, "S 3p": 29, "Hg 5d": 1, "the rest": 2}, "shares_of_the_lowest_empty_state_percent": {"Pu 5f": 92, "S 3p": 4, "the rest": 4}, "other_spins_edge_below_the_valence_band_top_eV": 1.64, "other_spins_edge_above_the_conduction_band_bottom_eV": 0.29, "top_and_bottom_have_opposite_spins": false}, "ground_state": {"method": "r²SCAN+rVV10", "program": "our DFT code", "energy_above_hull_meV_per_atom": 0, "magnetic_order": "ferromagnetic", "kind_of_order_is_decided_in_this_method": false}, "notes_on_the_results": {"notes": ["Part of Pu 6d lies far down, among the s bands, which pull its lower mark down to −13.3 eV, and can pull its centre too, which comes out at −5.55 eV, so neither is given as a value.", "The highest energy at which Cs 5p holds most of the states is −8.71 eV, and the next band begins 0.60 eV above that.", "The remaining notes are on the crystal's structure and ground state.", "The ground state's moments on plutonium are the spins alone, without the orbital moments that spin–orbit coupling brings. The real moments on plutonium, and their order, may be quite different, or they may vanish.", "The magnetic order is undecided, since the lowest states are too close to rank with confidence."]}, "run_times": {"this_property": ["Our DFT code, r²SCAN+rVV10 single point with density of states (12 atoms, 147 k-points, 980-point k-mesh for the density of states, spin-polarised): 1.9 min on 16 vCPUs (Intel Xeon)."]}}